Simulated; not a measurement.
{"formula": "La3PtIn", "space_group": "P2_1/m", "property": "plasma frequency and Fermi velocity", "method": {"name": "r²SCAN", "program": "The DFT code and BoltzTraP2 26.3.1", "known_error": "In our tests on 28 metals, its plasma frequencies missed the measured ones by 13% in the median and were mostly too high, most of all in the magnets Fe and FeSn, at 1.7 and 2.6 times the measured."}, "notes": ["BoltzTraP2 interpolated the bands from 3765 irreducible k-points. The sums over the Fermi surface are at 300 K, without spin–orbit coupling. The plasma frequency is Drude's, unscreened. All electrons are taken to have one mean free path λ, which isn't calculated. Correlations that make electrons heavier are left out.", "These are the figures of the magnetic order that is given, and can change much with that order."], "caution": "The crystal's structure or ground state is in some doubt; see the notes after the results.", "structure": {"cell": {"a": 7.382, "b": 4.485, "c": 9.533, "beta": 102.37}, "sites": [["La", "2e", 0.032, 0.25, 0.173], ["La", "2e", 0.5501, 0.25, 0.163], ["La", "2e", 0.6536, 0.25, 0.5862], ["Pt", "2e", 0.7253, 0.25, 0.9097], ["In", "2e", 0.1233, 0.25, 0.5856]], "relaxed_in": "r²SCAN", "starting_structure": "a calculated one from the Alexandria database"}, "values": {"plasma_frequency_eV": 2.19, "rms_fermi_velocity_1e5_m_per_s": 2.37, "resistivity_times_mean_free_path_1e-16_ohm_m2": 26.8, "lowest_plasma_frequency_eV": 2.01, "highest_plasma_frequency_eV": 2.4, "resistivity_times_mean_free_path_along_best_axis_1e-16_ohm_m2": 23.7, "resistivity_times_mean_free_path_along_worst_axis_1e-16_ohm_m2": 30.9, "spin_polarisation_of_current_percent": 8}, "ground_state": {"method": "r²SCAN", "program": "dft", "energy_above_hull_meV_per_atom": 100, "magnetic_order": "ferromagnetic", "kind_of_order_is_decided_in_this_method": false}, "notes_on_the_results": {"notes": ["The plasma frequency is 2.40 eV at 15° from c, 2.14 along b and 2.01 at 15° from the normal to the bc plane, with a root mean square of 2.19.", "The resistivity times λ is 23.7 × 10⁻¹⁶ Ω m² at 14° from c, 26.7 along b and 30.9 at 14° from the normal to the bc plane, with a harmonic mean of 26.8.", "The mean plasma frequency is 1.61 eV for the majority spin and 1.48 eV for the minority spin, which add in squares. In these sums the two spins have 0.51 and 0.49 states per eV and atom, with root-mean-square velocities of 2.45 and 2.29 × 10⁵ m/s. With one relaxation time, the current's spin polarisation is 8%, in favour of the majority spin.", "The remaining notes are on the crystal's structure and ground state.", "The magnetic order is undecided, since the lowest states are too close to rank with confidence. DFT often gives a metal weak moments that the real one lacks, so this one's may not be real."]}, "run_times": {"this_property": ["r²SCAN single point with band energies, 14 runs (10 atoms, 280 k-points, spin-polarised): from 60 s (bands at 74 k-points) to 2.9 min (bands at 320 k-points) on 16 vCPUs (Intel Xeon), summing to 30 min.", "BoltzTraP2, band interpolation and Boltzmann transport, 4 runs (10 atoms, 16 bands): from 3 s (74 irreducible k-points) to 9 s (1,344 irreducible k-points) on 4 vCPUs (Intel Xeon), summing to 18 s.", "BoltzTraP2, band interpolation and Boltzmann transport (10 atoms, 16 bands, 3,765 irreducible k-points): 34 s on 32 vCPUs (AMD EPYC).", "Together these used 8.3 vCPU-hours."]}}